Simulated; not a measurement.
{"formula": "La3Ni2In3", "space_group": "C2/m", "property": "surface energy and work function", "of": {"face": "(0 0 1)", "terminations": ["In, with La at 0.45 Å beneath it as cut", "La, with Ni at 1.60 Å beneath it as cut"]}, "method": {"name": "r²SCAN on a slab", "program": "dft", "known_error": "In our r²SCAN tests, work functions were 0.2 eV too low on average and up to 0.7 (37 faces of 16 crystals), and five elements' mean surface energies within 21% of measurement; compounds' are untested."}, "notes": ["The slab has no spin, so any moment that Ni would take up at the face is left out.", "The surface stress is rough: in our test on one face of a metal, it went from 0.8 to 1.9 N/m with the mesh and the thickness.", "The cut breaks 20.4 La–In (3.45 to 3.60 Å), 10.2 La–La (3.75 to 3.96 Å), 5.1 In–In (3.47 to 3.59 Å) and 5.1 La–Ni (2.86 Å) bonds per nm², for the two new faces together.", "The slab's two sides differ, so its energy and stress are their means, and any pair of numbers is in the order of the terminations.", "The slab is bare and stoichiometric. A learned potential (PET-OMat) chose its cut and starting positions, from which r²SCAN relaxed it, with its middle held. A reconstruction may have been missed, and no other thickness was tried."], "structure": {"cell": {"a": 17.161, "b": 4.58, "c": 5.173, "beta": 100.49}, "sites": [["La", "2a", 0, 0, 0], ["La", "4i", 0.1645, 0, 0.5878], ["Ni", "4i", 0.2195, 0, 0.0979], ["In", "2d", 0, 0.5, 0.5], ["In", "4i", 0.3579, 0, 0.9293]], "relaxed_in": "r²SCAN", "starting_structure": "a calculated one from the Open Quantum Materials Database", "slab": {"atoms": 24, "thickness_A": 15.3, "surface_cell": {"a": 4.58, "b": 8.88, "gamma": 75.1}}}, "values": {"mean_surface_energy_J_per_m2": 0.93, "work_function_eV": [3.32, 2.18], "mean_tensile_surface_stress_averaged_over_directions_N_per_m": 0.7, "outer_atoms_move_out_from_slab_middle_A": [{"In": -0.24}, {"La": -0.2}]}, "ground_state": {"method": "r²SCAN", "program": "dft", "energy_above_hull_meV_per_atom": 23, "magnetic_order": "none"}, "notes_on_the_results": {"notes": ["Another cut of this face gives 0.89 J/m²."]}, "run_times": {"this_property": ["The learned potential PET-OMat, first guess at the structure, which DFT may not use (8 atoms): 8 s on 4 vCPUs (AMD EPYC).", "The learned potential PET-OMat, screening and relaxations of candidate slabs, 3 runs (at most 112 atoms): from 30 s (1 face) to 3.1 min (15 faces) on 16 vCPUs, summing to 4.5 min.", "r²SCAN relaxation in a fixed cell, 5 runs (cell with vacuum): from 37 s (16 atoms, 56 k-points, 6 steps) to 4.9 min (48 atoms, 20 k-points, 7 steps) on 16 vCPUs, summing to 15 min.", "r²SCAN single point, 10 runs: from 48 s (8 atoms, 1,008 k-points) to 3.4 min (48 atoms, 36 k-points, cell with vacuum) on 16 vCPUs, summing to 15 min.", "Together these used 9.1 vCPU-hours.", "These runs were for 5 cuts of its faces together."]}}